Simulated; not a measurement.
{"formula": "Sc4PtAl3", "space_group": "P4/mmm", "property": "optical response and colour of a metal", "method": {"name": "r²SCAN", "program": "dft", "known_error": "In our tests on 21 metals, its reflectance near 633 nm missed the measured one by 4 percentage points in the median, but by 19 to 28 in copper, TiN and AuAl₂, and in an earlier test by 38 in VN."}, "notes": ["The spectrum is that of independent particles, without local fields or spin–orbit coupling. The free electrons' damping isn't calculated, but taken as 0.1 eV. The transitions between bands are smeared by 0.1 eV, and their lifetimes, which would smooth peaks and dips, are left out.", "A reflectance is a flat surface's at normal incidence, and the colour is that of its mirror reflection in daylight. They and ε are means over polarisations. The film is free-standing and has that mean ε, and the sunlight is AM1.5G. The sphere is far smaller than the wavelength, and a value for a range is a mean over photon energy.", "The lowest plasmon is taken as the first energy at which ε₁ rises through zero with an ε₂ under 2, or under 5 if that zero is sharp. The strongest peak of energy loss can lie far higher. Over 8 eV ε₁ often grazes zero, so the plasmon can be many eV wide, and another zero could have counted. Its energy hasn't been tested against measurement."], "structure": {"cell": {"a": 3.392, "c": 13.065}, "sites": [["Sc", "2g", 0, 0, 0.1169], ["Sc", "2g", 0, 0, 0.372], ["Pt", "1c", 0.5, 0.5, 0], ["Al", "1d", 0.5, 0.5, 0.5], ["Al", "2h", 0.5, 0.5, 0.2451]], "relaxed_in": "r²SCAN", "starting_structure": "a calculated one from the Alexandria database"}, "values": {"unscreened_plasma_energy_of_free_electrons_eV": 3.35, "least_unscreened_plasma_energy_over_polarisations_eV": 2.49, "polarisation_of_plasmon_and_onset": "across c", "lowest_plasmon_eV": 14.08, "interband_onset_eV": null, "reflectance_percent": {"450 nm": 51, "550 nm": 57, "633 nm": 61, "650 nm": 61}, "permittivity_at_633_nm": {"ε1": -4.1, "ε2": 27}, "interband_ε2": {"0.5 eV": 24, "0.75 eV": 31, "1 eV": 24, "1.25 eV": 27, "1.5 eV": 33, "2 eV": 25, "3 eV": 12, "5 eV": 9.2}, "plasmonic_quality_−ε1/ε2_at_633_nm": 0.15, "colour_CIELAB": {"L*": 81, "a*": 0, "b*": 6, "C*": 6}, "sunlight_absorbed_by_an_opaque_piece_percent": 43, "daylight_through_a_10_nm_film_percent": 22, "width_of_hyperbolic_range_eV": 0.0, "absorption_of_a_small_sphere_in_water_um2_per_um3": {"400 to 700 nm": 16, "700 to 1350 nm": 4.0}, "mean_interband_ε2_from_800_to_2500_nm": 28}, "ground_state": {"method": "r²SCAN", "program": "dft", "energy_above_hull_meV_per_atom": 37, "magnetic_order": "none"}, "notes_on_the_results": {"notes": ["The free electrons' plasma energy is 3.35 eV (3.7 across c and 2.5 along c). The plasmon is given for light polarised across c, where the crystal conducts best. That polarisation's ε₁ first rises through zero at 0.90 eV, but with an ε₂ of 27 that is too damped to count as a plasmon. The lowest zero that is sharp, or has little loss, is the plasmon at 14.08 eV.", "Up to 8 eV, the mean ε₂ of the transitions between bands has local peaks of 31 at 0.7 eV, 34 at 1.6 eV and 10 at 6.2 eV. For light polarised across c, the ε₂ of the transitions between bands is already over 1 at 0.3 eV, the lowest energy that is looked at, so no onset is given. A clear window, in which it stays under 1 just above the plasmon, is looked for only where the plasmon lies under 5 eV.", "At 633 nm, depending on the polarisation, it reflects 60% across c and 64% along c, a contrast of 4 points.", "The absorption of a small sphere of it in water has no strong, clear peak between 0.5 and 5 eV, but rises to 55 μm² per μm³ by 5 eV. The sphere's plasmon needs ε₁ near −3.5 and a small ε₂.", "From 4.17 eV to 4.62 eV, ε₁ is negative for one polarisation and positive for another, and that is the widest of several such stretches. But to count as hyperbolic it has to be larger in size than ε₂ in both, and no such range is 0.05 eV wide. Within that stretch it comes nearest at 4.40 eV, where ε is −1.2 + 8.8i across c and 2.5 + 9.2i along c."]}, "run_times": {"this_property": ["r²SCAN single point with independent-particle optics (8 atoms, 392 k-points, 108 bands, k·p interpolation between the k-points): 69 s on 4 vCPUs (AMD EPYC)."]}}